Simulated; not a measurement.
{"formula": "Li2CaThCl8", "space_group": "P-1", "property": "electric field gradients and quadrupole couplings", "method": {"name": "r²SCAN+rVV10", "program": "dft", "known_error": "In our tests on 74 crystals, 83 quadrupole couplings of various elements lay typically 10% from the measured ones, and within 25% four times in five, though small ones can be far off."}, "notes": ["The gradients are for atoms at rest. Vzz is the tensor's principal value of largest size. A coupling is the size of eQVzz/h, for the isotope's tabulated quadrupole moment Q (Stone, IAEA, INDC(NDS)-0833, 2021). A site's number counts its element's sites in the structure's order.", "Spin–orbit coupling is left out, which can move the gradients at and beside Th. In our tests it moved some heavy elements' by next to nothing, and Bi's in Bi₂Se₃ by over half.", "We haven't compared a gradient at Th with measurement, so the known error doesn't cover it.", "The remaining notes are on the crystal's structure and ground state.", "The gap of a halide in r²SCAN+rVV10 is typically 25 to 35% too narrow, by our tests."], "values": {"sites": {"Li": {"Vzz_1e21_V_per_m2": 0.085, "asymmetry": 0.24, "isotope": "7Li", "quadrupole_coupling_size_MHz": 0.082, "highest_NQR_line_MHz": 0.041}, "Ca": {"Vzz_1e21_V_per_m2": -2.73, "asymmetry": 0.72, "isotope": "43Ca", "quadrupole_coupling_size_MHz": 2.69, "highest_NQR_line_MHz": 0.545}, "Th": {"Vzz_1e21_V_per_m2": 25.2, "asymmetry": 0.17, "isotope": "229Th", "quadrupole_coupling_size_MHz": 1892, "highest_NQR_line_MHz": 564}, "Cl1": {"Vzz_1e21_V_per_m2": -3.9, "asymmetry": 0.46, "Vzz_axis": "at 87° to its shortest bond (to Th)", "isotope": "35Cl", "quadrupole_coupling_size_MHz": 7.7, "highest_NQR_line_MHz": 3.99}, "Cl2": {"Vzz_1e21_V_per_m2": -4.1, "asymmetry": 0.49, "Vzz_axis": "at 65° to its shortest bond (to Li)", "isotope": "35Cl", "quadrupole_coupling_size_MHz": 8.11, "highest_NQR_line_MHz": 4.21}, "Cl3": {"Vzz_1e21_V_per_m2": 3.26, "asymmetry": 0.76, "Vzz_axis": "at 37° to its shortest bond (to Li)", "isotope": "35Cl", "quadrupole_coupling_size_MHz": 6.44, "highest_NQR_line_MHz": 3.52}, "Cl4": {"Vzz_1e21_V_per_m2": 2.84, "asymmetry": 0.74, "Vzz_axis": "at 49° to its shortest bond (to Li)", "isotope": "35Cl", "quadrupole_coupling_size_MHz": 5.61, "highest_NQR_line_MHz": 3.05}}}, "structure": {"cell": {"a": 6.371, "b": 6.498, "c": 8.333, "alpha": 106.6, "beta": 89.86, "gamma": 101.66}, "sites": [["Li", "2i", 0.4518, 0.634, 0.1709], ["Ca", "1a", 0, 0, 0], ["Th", "1b", 0, 0, 0.5], ["Cl", "2i", 0.1097, 0.7632, 0.6909], ["Cl", "2i", 0.1082, 0.7488, 0.1978], ["Cl", "2i", 0.3912, 0.2534, 0.5546], ["Cl", "2i", 0.3918, 0.2565, 0.0521]], "relaxed_in": "r²SCAN+rVV10", "starting_structure": "a calculated one from the Alexandria database"}, "ground_state": {"method": "r²SCAN+rVV10", "program": "dft", "energy_above_hull_meV_per_atom": 74, "magnetic_order": "none"}, "notes_on_the_results": {"notes": ["By Löwdin's projections, Cl1's p orbital along the axis of Vzz holds 1.85 electrons, and the two across it 1.78 each on average; Cl2's p orbital along the axis of Vzz holds 1.88 electrons, and the two across it 1.80 each on average; Cl3's p orbital along the axis of Vzz holds 1.77 electrons, and the two across it 1.85 each on average. These counts move charge from anions to cations, so they compare only between sites with like neighbours, and to about 0.03 electron. In our tests an imbalance of under 0.2 electron followed the gradient poorly."]}, "run_times": {"this_property": ["r²SCAN+rVV10 single point with electric field gradients (12 atoms, 140 k-points): 10 s on 16 vCPUs (Intel Xeon).", "r²SCAN+rVV10 single point (12 atoms, 140 k-points): 18 s on 16 vCPUs (Intel Xeon).", "Together these used 7.5 vCPU-minutes."]}}